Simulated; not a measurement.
{"material": "amorphous Si₅₀B₃₅P₁₅ oxide", "nominal_atomic_percent": {"B": 12.07, "O": 65.52, "P": 5.17, "Si": 17.24}, "how_its_cells_were_made": "The learned potential PET-MAD-S 1.6 cooled 6 melts of about 100 atoms (starting temperature 4200 to 4500 K) at 120 K/ps, with its pressure corrected to DFT's, to 45% of their starting temperature, and then to 300 K in a few ps. VASP, in r²SCAN+rVV10 without spin, then relaxed each glass's atoms and volume at 0 K. Springs kept the hot anions from pairing. So fast a quench leaves more disorder than a real glass has, and the composition may really crystallise or unmix.", "cell": "Number 3 of 6. One cell's values scatter about the glass's.", "atoms_in_the_cell": {"B": 11, "O": 63, "P": 5, "Si": 17}, "structure": {"method": "A learned potential's quench, last relaxed in r²SCAN+rVV10 by our DFT code.", "cubic_cell_side_angstrom": 10.811, "positions_angstrom": {"B": [[6.57, 8.09, 9.06], [2.97, 4.46, 6.29], [3.82, 0.42, 0.51], [7.6, 9.01, 0.27], [7.21, 2.91, 2.22], [1.0, 1.69, 2.36], [2.14, 6.23, 8.41], [7.01, 5.55, 6.24], [0.59, 5.32, 7.1], [3.74, 9.09, 5.41], [3.55, 5.04, 10.15]], "O": [[8.56, 0.27, 5.42], [7.61, 4.2, 1.85], [1.67, 0.68, 2.98], [1.37, 5.44, 1.6], [1.67, 4.73, 6.45], [6.66, 8.31, 10.41], [5.98, 3.1, 8.16], [7.37, 6.82, 5.98], [2.94, 8.92, 9.17], [0.02, 9.55, 1.49], [7.19, 9.63, 1.43], [7.68, 8.11, 8.27], [10.12, 4.97, 6.86], [10.75, 7.34, 2.63], [8.61, 2.87, 7.59], [10.56, 0.02, 7.1], [10.57, 2.12, 2.82], [4.83, 5.07, 9.28], [5.71, 6.23, 3.67], [0.84, 6.34, 7.95], [1.85, 7.85, 1.06], [10.36, 4.78, 3.41], [5.08, 8.42, 2.53], [5.35, 7.94, 8.51], [4.66, 10.17, 0.68], [7.75, 4.49, 5.84], [3.78, 3.96, 7.34], [3.78, 5.99, 0.41], [2.37, 5.44, 9.45], [0.7, 2.35, 7.52], [3.46, 3.84, 2.4], [7.67, 5.13, 10.26], [7.74, 1.82, 1.58], [4.27, 7.93, 4.85], [6.32, 2.74, 3.22], [9.36, 3.38, 0.26], [2.03, 0.25, 7.97], [4.08, 1.6, 1.14], [5.59, 0.14, 3.03], [3.58, 4.5, 5.06], [9.79, 0.77, 0.21], [9.5, 5.69, 1.11], [1.55, 0.9, 5.6], [8.88, 9.14, 10.61], [1.71, 9.03, 3.23], [2.72, 0.33, 10.52], [0.09, 9.97, 4.66], [3.38, 3.69, 10.58], [6.71, 9.4, 6.13], [1.56, 2.38, 1.32], [3.32, 6.73, 2.91], [3.15, 10.07, 4.72], [9.81, 2.97, 5.18], [3.97, 2.04, 4.16], [3.85, 9.2, 6.76], [9.23, 8.69, 6.25], [7.06, 0.73, 7.61], [6.07, 1.13, 5.32], [0.53, 9.84, 9.78], [3.15, 6.83, 7.67], [1.56, 3.26, 4.15], [5.86, 5.36, 7.03], [7.64, 1.83, 9.82]], "P": [[5.13, 4.38, 7.98], [1.0, 1.0, 7.04], [4.69, 7.26, 3.5], [8.45, 4.64, 0.57], [0.9, 8.47, 2.13]], "Si": [[10.18, 10.03, 0.05], [9.13, 3.81, 6.38], [3.16, 3.42, 3.93], [3.1, 2.91, 1.1], [2.67, 6.42, 1.45], [9.82, 10.13, 5.82], [8.66, 1.9, 0.25], [5.47, 1.51, 3.87], [5.64, 9.81, 1.91], [7.08, 0.18, 6.09], [3.86, 8.22, 8.03], [7.35, 2.17, 8.28], [10.78, 3.28, 3.93], [2.05, 10.24, 9.37], [7.73, 8.23, 6.65], [1.62, 10.53, 4.3], [10.71, 5.74, 2.19]]}}, "density": {"method": "The volume that VASP's r²SCAN+rVV10 gave after the learned potential's quench.", "known_error": "It was 4% from the measured density (root mean square) in 45 oxide glasses and dense films.", "g_per_cm3": 2.31}, "thermal_conductivity": {"method": "Calculated by the harmonic theory of Allen and Feldman, in r²SCAN+rVV10 without spin, by our plane-wave PAW DFT code. That relaxed the cell's atoms again at its volume, to 0.003 eV/Å, and found its force constants by perturbation theory, at 500 eV and Γ. They were interpolated to 4×4×4 wavevectors, with the long-ranged forces of the Born charges. A mode's diffusivity sums its couplings to the others by the heat flux, and we gave that sum's delta function a Gaussian's standard deviation of 1.8 meV, which is four spacings of the lower half of the modes. The modes have Bose–Einstein statistics, and the structure is frozen at every temperature. Anharmonicity, the long free paths of sound waves, any electrons' heat and a film's interfaces are left out.", "known_error": "It usually reads low, and it failed its check on films. For about 55 bulk oxide glasses at room temperature, it gave a median 0.8 of the measured value, and 0.65 to 1.1 for eight in ten. About a quarter of those were measured as diffusivities, which we multiplied by our own heat capacities. For 19 oxide and nitride films the median was 0.8 too, but that range was 0.5 to 1.6, and it predicted the changes between one laboratory's films no better than assuming none. In–Zn and In–Ga–Zn oxides read 0.45 to 0.75, and no oxide of Hf or Zr could be checked. Other temperatures are nearly unchecked, and the cold values can be much lower still, as Si₃N₄'s was at 100 K.", "at_300_k_w_per_m_k": 0.76, "along_x_y_and_z_at_300_k_w_per_m_k": [0.828, 0.687, 0.767], "by_temperature_w_per_m_k": {"100 K": 0.376, "150 K": 0.517, "200 K": 0.621, "250 K": 0.7, "300 K": 0.76, "400 K": 0.848, "500 K": 0.906, "600 K": 0.946}}, "dielectric_response": {"method": "Perturbation theory in r²SCAN+rVV10 by our DFT code, on a shifted 2×2×2 mesh, with the ions' part from the harmonic modes at Γ. One soft mode can dominate that part in a cell.", "known_error": "These weren't themselves checked against measurements. In 356 oxide cells both constants were a median 2% above those of a method in VASP, whose static constant erred by about 25% against measured oxides. That one was 1.6 to 1.8 times too high for five of nine films with much La or Zr, and only 0.4 to 0.6 of the four highest measured constants, those of Nb₂O₅, SrTa₂O₆, LaLuO₃ and a bismuth borate.", "electronic_dielectric_constant": 2.26, "static_dielectric_constant": 4.1, "mean_born_charges_e": {"B": 2.31, "O": -1.58, "P": 3.51, "Si": 3.33}}, "run_times": ["r²SCAN+rVV10 relaxation, perturbation theory with a field and Allen–Feldman sums in our DFT code (96 atoms): 376 s on 16 vCPUs (AMD EPYC)."]}